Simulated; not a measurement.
{"formula": "YRh2PdB", "space_group": "P4/mmm", "property": "optical response and colour of a metal", "method": {"name": "r²SCAN", "program": "dft", "known_error": "In our tests on 21 metals, its reflectance near 633 nm missed the measured one by 4 percentage points in the median, but by 19 to 28 in copper, TiN and AuAl₂, and in an earlier test by 38 in VN."}, "notes": ["The spectrum is that of independent particles, without local fields or spin–orbit coupling. The free electrons' damping isn't calculated, but taken as 0.1 eV. The transitions between bands are smeared by 0.1 eV, and their lifetimes, which would smooth peaks and dips, are left out.", "A reflectance is a flat surface's at normal incidence, and the colour is that of its mirror reflection in daylight. They and ε are means over polarisations. The film is free-standing and has that mean ε, and the sunlight is AM1.5G. The sphere is far smaller than the wavelength, and a value for a range is a mean over photon energy.", "The lowest plasmon is taken as the first energy at which ε₁ rises through zero with an ε₂ under 2, or under 5 if that zero is sharp. The strongest peak of energy loss can lie far higher. Over 8 eV ε₁ often grazes zero, so the plasmon can be many eV wide, and another zero could have counted. Its energy hasn't been tested against measurement."], "structure": {"cell": {"a": 4.192, "c": 4.218}, "sites": [["Y", "1a", 0, 0, 0], ["Rh", "2e", 0, 0.5, 0.5], ["Pd", "1c", 0.5, 0.5, 0], ["B", "1d", 0.5, 0.5, 0.5]], "relaxed_in": "r²SCAN", "starting_structure": "a calculated one from the Open Quantum Materials Database"}, "values": {"unscreened_plasma_energy_of_free_electrons_eV": 1.93, "least_unscreened_plasma_energy_over_polarisations_eV": 1.58, "polarisation_of_plasmon_and_onset": "across c", "lowest_plasmon_eV": 13.59, "interband_onset_eV": null, "reflectance_percent": {"450 nm": 58, "550 nm": 60, "633 nm": 57, "650 nm": 57}, "permittivity_at_633_nm": {"ε1": 12, "ε2": 33}, "interband_ε2": {"0.5 eV": 9.1, "0.75 eV": 14, "1 eV": 18, "1.25 eV": 23, "1.5 eV": 34, "2 eV": 33, "3 eV": 14, "5 eV": 8.0}, "colour_CIELAB": {"L*": 81, "a*": -2, "b*": 2, "C*": 3}, "sunlight_absorbed_by_an_opaque_piece_percent": 45, "daylight_through_a_10_nm_film_percent": 14, "width_of_hyperbolic_range_eV": 0.0, "absorption_of_a_small_sphere_in_water_um2_per_um3": {"400 to 700 nm": 12, "700 to 1350 nm": 2.5}, "mean_interband_ε2_from_800_to_2500_nm": 20}, "ground_state": {"method": "r²SCAN", "program": "dft", "energy_above_hull_meV_per_atom": 0, "magnetic_order": "none"}, "notes_on_the_results": {"notes": ["The free electrons' plasma energy is 1.93 eV (2.1 across c and 1.6 along c). The plasmon is given for light polarised across c, where the crystal conducts best. That polarisation's ε₁ first rises through zero at 0.33 eV, but with an ε₂ of 21 that is too damped to count as a plasmon. The lowest zero that is sharp, or has little loss, is the plasmon at 13.59 eV.", "Up to 8 eV, the mean ε₂ of the transitions between bands has a local peak of 33 at 2.0 eV. For light polarised across c, the ε₂ of the transitions between bands is already over 1 at 0.3 eV, the lowest energy that is looked at, so no onset is given. A clear window, in which it stays under 1 just above the plasmon, is looked for only where the plasmon lies under 5 eV.", "At 633 nm, depending on the polarisation, it reflects 55% across c and 61% along c, a contrast of 6 points.", "The absorption of a small sphere of it in water has no strong, clear peak between 0.5 and 5 eV, but rises to 49 μm² per μm³ by 5 eV. The sphere's plasmon needs ε₁ near −3.5 and a small ε₂.", "From 2.14 eV to 2.70 eV, ε₁ is negative for one polarisation and positive for another, and that is the widest of several such stretches. But to count as hyperbolic it has to be larger in size than ε₂ in both, and no such range is 0.05 eV wide. Within that stretch it comes nearest at 2.22 eV, where ε is 4.4 + 28i across c and −6.0 + 38i along c."]}, "run_times": {"this_property": ["r²SCAN single point with independent-particle optics (5 atoms, 768 k-points, 44 empty bands): 9.5 min on 4 vCPUs (AMD EPYC)."]}}